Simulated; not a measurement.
{"formula": "Hg2SeS", "space_group": "I-42d", "property": "dielectric response", "method": {"name": "r²SCAN perturbation theory for the field, and r²SCAN+rVV10 finite displacements for the vibrations, at 0 K", "program": "dft", "known_error": "In our tests against measurements, in r²SCAN, electronic permittivities were typically 5% off (81 crystals)."}, "notes": ["HSE06, or a U, can also open a gap in a crystal that is really a metal, and an insulator's response then doesn't apply to it."], "caution": "The crystal's structure or ground state is in some doubt; see the notes after the results.", "structure": {"cell": {"a": 6.021, "c": 12.019}, "sites": [["Hg", "8d", 0.2647, 0.25, 0.125], ["Se", "4a", 0, 0, 0], ["S", "4b", 0, 0, 0.5]], "relaxed_in": "r²SCAN+rVV10", "starting_structure": "a calculated one from the Alexandria database"}, "values": {"static_permittivity": null, "electronic_permittivity": null, "ionic_permittivity": null, "refractive_index": null, "principal_refractive_indices": null, "birefringence": null, "reflectance_below_the_gap": null, "electronic_polarisability_Å3_per_formula_unit": null, "static_permittivity_tensor": null, "electronic_permittivity_tensor": null, "born_charges_e": null, "infrared_active_frequencies_cm-1": null, "permittivity_that_each_adds": null, "other_optical_frequencies_cm-1": null, "highest_polar_longitudinal_frequency_cm-1": null}, "ground_state": {"method": "r²SCAN+rVV10", "program": "dft", "energy_above_hull_meV_per_atom": 35, "magnetic_order": "none"}, "notes_on_the_results": {"notes": ["No permittivity is given. In r²SCAN+rVV10 the crystal has no gap, so it screens a steady field completely.", "The crystal has no gap in r²SCAN+rVV10, and a separate run found one of 0.07 eV in HSE06. Band gap in HSE06, with spin–orbit coupling: none, or under 0.05 eV, against 0.07 eV without it.", "The remaining notes are on the crystal's structure and ground state.", "The ground state's bands, in r²SCAN+rVV10, touch or overlap only slightly, and that functional can close a real gap."]}}